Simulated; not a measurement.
{"material": "Ge/Hg₀.₁₈₇₅Zn₀.₅₆₂₅Mg₀.₂₅S on Ge(110)", "family": "junctions between semiconductors of different families", "design": {"substrate": "Ge", "face": "110", "first": "Ge", "second": "Hg0.1875Zn0.5625Mg0.25S"}, "junction": "Ge/Hg₀.₁₈₇₅Zn₀.₅₆₂₅Mg₀.₂₅S on Ge(110)", "substrate": "Ge", "face": "110", "method": "VASP. Each layer is strained to the substrate's lattice and relaxed in r²SCAN+rVV10. Its band edges are HSE06's, plus the shift that spin–orbit coupling gives the valence edge in r²SCAN. A superlattice of the two, relaxed in r²SCAN, lines them up. An alloy's conduction edge is the centre of its lowest unfolded valley. Its valence edge comes from the centre of its cell's three top levels, split again by the standard three-band formula, with its parents' calculated splitting under this strain and the cell's own strength of spin–orbit coupling.", "check_against_measurements": {"summary": "Against 14 measured junctions between families, the barrier for holes missed by 0.38 eV on average and by up to 0.75. Ten have germanium or its tin alloy as one side, six of them from one laboratory, and all ten steps came out too large in size. Only two join a III–V to a II–VI, and both came out about 0.2 eV too small. The other two, with silicon and copper chloride, came out 0.6 eV too small, and silicon-rich layers were left out of these rules after that was seen. Ten were measured on (001), where the offset depends on the interface's make-up, and all were calculated on (110). Barriers for electrons missed by 0.34 on average, their changes were no better than predicting none, and the gaps weren't scored.", "properties": {"barrier for holes": {"bar": "missed, with values 0.38 eV off on average against a bar of 0.34, though its error in a change is 0.17 where predicting no change has 0.49", "least_change_taken_as_resolved": "0.65 eV"}}, "failed": {"barrier for electrons": "an error in a change of 0.34 eV, against a bar of 0.17 and 0.33 for predicting no change"}}, "limits": "The atoms are at rest and the interfaces abrupt. Each layer is taken as coherent and uniform, whether or not it could be grown so. This method's gaps are mostly too small, by up to about 0.3 eV in cubic III–V compounds, 0.5 in cubic II–VI ones and 0.9 in ZnO, so it can close a narrow gap that is really open. Real interfaces between families mix and dope each other, which is left out. Against the centre of the top levels in cells of 256 atoms, in r²SCAN without spin–orbit coupling, an alloy's valence edge was mostly within 0.04 eV, but up to 0.12 too low in alloys of very unlike anions, whose highest, partly localised level lay up to 0.18 above it. The small cell also mixes the valleys, so the conduction edge can lie 0.3 eV above the cell's lowest level, and is then uncertain by about 0.1.", "definition": "A barrier is the step in energy that a carrier meets in passing from the first layer into the second, as the mean of the superlattice's two interfaces. For electrons it is the second layer's conduction edge less the first's, and for holes the first layer's valence edge less the second's.", "barriers_eV": {"HSE06": {"electrons": -0.278, "holes": 1.977}, "HSE06 with spin–orbit coupling": {"electrons": -0.278, "holes": 2.069}}, "alignment_as_calculated": "of type II, with electrons in the second layer and holes in the first, whose edges lie 0.44 eV apart (within the method's error of touching), though its smaller barrier is near enough to zero for the method's error to change the type", "first_layer": {"material": "Ge", "cell": "four atoms", "unstrained_a_by_Vegards_law_A": 5.65, "mean_strain_in_plane_percent": 0.0, "strain_along_growth_axis_percent": -0.0, "mean_tensile_stress_in_plane_GPa": -0.1, "mean_bond_lengths_A": {"Ge–Ge": 2.447}, "band_gap_eV": {"HSE06": 0.812, "HSE06 with spin–orbit coupling": 0.716}, "HSE06_valleys_above_conduction_edge_eV": {"L": [-0.0, -0.0, 0.0, 0.0], "Γ": [0.09], "Δ": [0.24, 0.24, 0.24], "X": [0.44, 0.44, 0.44]}, "r2SCAN_splitting_of_top_two_valence_bands_eV": 0.0, "structure_before_relaxing": {"cell_A": [[3.995, 0.0, 0.0], [0.0, 5.65, 0.0], [0.0, 0.0, 3.995]], "symbols": ["Ge", "Ge", "Ge", "Ge"], "positions_A": [[0.0, 0.0, 0.999], [0.0, 1.412, 2.996], [1.998, 2.825, 2.996], [1.998, 4.238, 0.999]]}, "structure_after_relaxing": {"cell_A": [[3.995, 0.0, 0.0], [0.0, 5.65, 0.0], [0.0, 0.0, 3.995]], "symbols": ["Ge", "Ge", "Ge", "Ge"], "positions_A": [[0.0, 0.0, 0.999], [0.0, 1.412, 2.996], [1.998, 2.825, 2.996], [1.998, 4.238, 0.999]]}}, "second_layer": {"material": "Hg0.1875Zn0.5625Mg0.25S", "cell": "one special quasirandom structure of 32 atoms", "unstrained_a_by_Vegards_law_A": 5.541, "mean_strain_in_plane_percent": 1.97, "strain_along_growth_axis_percent": -2.01, "mean_tensile_stress_in_plane_GPa": 2.3, "mean_bond_lengths_A": {"Hg–S": 2.558, "Mg–S": 2.452, "Zn–S": 2.358}, "band_gap_eV": {"HSE06": 2.511, "HSE06 with spin–orbit coupling": 2.507}, "HSE06_valleys_above_conduction_edge_eV": {"Γ": [0.0], "L": [1.49, 1.45, 1.79, 1.8], "X": [1.67, 1.75, 1.61], "Δ": [1.81, 1.88, 1.75]}, "splitting_of_top_two_valence_bands_from_its_parents_under_this_strain_eV": 0.149, "small_cells_own_highest_level_above_the_valence_edge_eV": 0.009, "structure_before_relaxing": {"cell_A": [[7.99, 0.0, 0.0], [0.0, 11.3, 0.0], [0.0, 0.0, 7.745]], "symbols": ["Zn", "S", "Hg", "S", "Zn", "S", "Mg", "S", "Zn", "S", "Zn", "S", "Zn", "S", "Mg", "S", "Hg", "S", "Zn", "S", "Zn", "S", "Mg", "S", "Hg", "S", "Zn", "S", "Mg", "S", "Zn", "S"], "positions_A": [[0.0, 0.0, 0.968], [0.0, 1.412, 2.904], [1.998, 2.825, 2.904], [1.998, 4.238, 0.968], [0.0, 0.0, 4.841], [0.0, 1.412, 6.777], [1.998, 2.825, 6.777], [1.998, 4.238, 4.841], [0.0, 5.65, 0.968], [0.0, 7.062, 2.904], [1.998, 8.475, 2.904], [1.998, 9.888, 0.968], [0.0, 5.65, 4.841], [0.0, 7.062, 6.777], [1.998, 8.475, 6.777], [1.998, 9.888, 4.841], [3.995, 0.0, 0.968], [3.995, 1.412, 2.904], [5.993, 2.825, 2.904], [5.993, 4.238, 0.968], [3.995, 0.0, 4.841], [3.995, 1.412, 6.777], [5.993, 2.825, 6.777], [5.993, 4.238, 4.841], [3.995, 5.65, 0.968], [3.995, 7.062, 2.904], [5.993, 8.475, 2.904], [5.993, 9.888, 0.968], [3.995, 5.65, 4.841], [3.995, 7.062, 6.777], [5.993, 8.475, 6.777], [5.993, 9.888, 4.841]]}, "structure_after_relaxing": {"cell_A": [[7.99, 0.0, 0.0], [0.0, 11.3, 0.0], [0.0, 0.0, 7.679]], "symbols": ["Zn", "S", "Hg", "S", "Zn", "S", "Mg", "S", "Zn", "S", "Zn", "S", "Zn", "S", "Mg", "S", "Hg", "S", "Zn", "S", "Zn", "S", "Mg", "S", "Hg", "S", "Zn", "S", "Mg", "S", "Zn", "S"], "positions_A": [[-0.033, -0.063, 0.972], [-0.133, 1.284, 2.891], [1.962, 2.746, 2.926], [1.853, 4.323, 0.909], [-0.024, -0.077, 4.802], [-0.001, 1.278, 6.722], [1.939, 2.794, 6.691], [1.943, 4.418, 4.873], [-0.035, 5.713, 0.991], [-0.01, 7.108, 2.904], [1.948, 8.497, 2.913], [1.843, 9.835, 1.004], [-0.028, 5.683, 4.782], [-0.085, 7.037, 6.71], [1.941, 8.456, 6.668], [1.994, 9.979, 4.739], [4.007, -0.133, 0.946], [4.148, 1.436, 2.976], [6.065, 2.812, 2.912], [6.138, 4.189, 1.017], [4.027, -0.052, 4.784], [3.982, 1.439, 6.595], [6.036, 2.765, 6.692], [6.075, 4.268, 4.749], [4.037, 5.647, 0.977], [3.99, 7.293, 2.939], [6.028, 8.483, 2.914], [6.131, 9.766, 0.955], [4.05, 5.682, 4.771], [4.061, 7.23, 6.643], [6.032, 8.469, 6.686], [6.004, 9.895, 4.807]]}}, "superlattice_before_relaxing": {"cell_A": [[7.99, 0.0, 0.0], [0.0, 11.3, 0.0], [0.0, 0.0, 31.338]], "symbols": ["Ge", "Ge", "Ge", "Ge", "Ge", "Ge", "Ge", "Ge", "Ge", "Ge", "Ge", "Ge", "Ge", "Ge", "Ge", "Ge", "Ge", "Ge", "Ge", "Ge", "Ge", "Ge", "Ge", "Ge", "Ge", "Ge", "Ge", "Ge", "Ge", "Ge", "Ge", "Ge", "Ge", "Ge", "Ge", "Ge", "Ge", "Ge", "Ge", "Ge", "Ge", "Ge", "Ge", "Ge", "Ge", "Ge", "Ge", "Ge", "Ge", "Ge", "Ge", "Ge", "Ge", "Ge", "Ge", "Ge", "Ge", "Ge", "Ge", "Ge", "Ge", "Ge", "Ge", "Ge", "Zn", "S", "Hg", "S", "Zn", "S", "Mg", "S", "Zn", "S", "Zn", "S", "Zn", "S", "Mg", "S", "Hg", "S", "Zn", "S", "Zn", "S", "Mg", "S", "Hg", "S", "Zn", "S", "Mg", "S", "Zn", "S", "Zn", "S", "Hg", "S", "Zn", "S", "Mg", "S", "Zn", "S", "Zn", "S", "Zn", "S", "Mg", "S", "Hg", "S", "Zn", "S", "Zn", "S", "Mg", "S", "Hg", "S", "Zn", "S", "Mg", "S", "Zn", "S"], "positions_A": [[7.99, 0.0, 0.999], [7.99, 1.412, 2.996], [1.998, 2.825, 2.996], [1.998, 4.238, 0.999], [7.99, 0.0, 4.994], [7.99, 1.412, 6.992], [1.998, 2.825, 6.992], [1.998, 4.238, 4.994], [7.99, 0.0, 8.989], [7.99, 1.412, 10.987], [1.998, 2.825, 10.987], [1.998, 4.238, 8.989], [7.99, 0.0, 12.984], [7.99, 1.412, 14.982], [1.998, 2.825, 14.982], [1.998, 4.238, 12.984], [7.99, 5.65, 0.999], [7.99, 7.062, 2.996], [1.998, 8.475, 2.996], [1.998, 9.888, 0.999], [7.99, 5.65, 4.994], [7.99, 7.062, 6.992], [1.998, 8.475, 6.992], [1.998, 9.888, 4.994], [7.99, 5.65, 8.989], [7.99, 7.062, 10.987], [1.998, 8.475, 10.987], [1.998, 9.888, 8.989], [7.99, 5.65, 12.984], [7.99, 7.062, 14.982], [1.998, 8.475, 14.982], [1.998, 9.888, 12.984], [3.995, 0.0, 0.999], [3.995, 1.412, 2.996], [5.993, 2.825, 2.996], [5.993, 4.238, 0.999], [3.995, 0.0, 4.994], [3.995, 1.412, 6.992], [5.993, 2.825, 6.992], [5.993, 4.238, 4.994], [3.995, 0.0, 8.989], [3.995, 1.412, 10.987], [5.993, 2.825, 10.987], [5.993, 4.238, 8.989], [3.995, 0.0, 12.984], [3.995, 1.412, 14.982], [5.993, 2.825, 14.982], [5.993, 4.238, 12.984], [3.995, 5.65, 0.999], [3.995, 7.062, 2.996], [5.993, 8.475, 2.996], [5.993, 9.888, 0.999], [3.995, 5.65, 4.994], [3.995, 7.062, 6.992], [5.993, 8.475, 6.992], [5.993, 9.888, 4.994], [3.995, 5.65, 8.989], [3.995, 7.062, 10.987], [5.993, 8.475, 10.987], [5.993, 9.888, 8.989], [3.995, 5.65, 12.984], [3.995, 7.062, 14.982], [5.993, 8.475, 14.982], [5.993, 9.888, 12.984], [7.957, 11.237, 16.953], [7.858, 1.284, 18.872], [1.962, 2.746, 18.907], [1.853, 4.323, 16.89], [7.966, 11.223, 20.783], [7.989, 1.278, 22.703], [1.939, 2.794, 22.672], [1.943, 4.418, 20.854], [7.955, 5.713, 16.971], [7.981, 7.108, 18.885], [1.948, 8.497, 18.893], [1.843, 9.835, 16.985], [7.963, 5.683, 20.763], [7.905, 7.037, 22.69], [1.941, 8.456, 22.649], [1.994, 9.979, 20.72], [4.007, 11.167, 16.927], [4.148, 1.436, 18.956], [6.065, 2.812, 18.892], [6.138, 4.189, 16.998], [4.027, 11.248, 20.765], [3.982, 1.439, 22.575], [6.036, 2.765, 22.673], [6.075, 4.268, 20.729], [4.037, 5.647, 16.958], [3.99, 7.293, 18.919], [6.028, 8.483, 18.894], [6.131, 9.766, 16.935], [4.05, 5.682, 20.751], [4.061, 7.23, 22.623], [6.032, 8.469, 22.667], [6.004, 9.895, 20.788], [7.957, 11.237, 24.631], [7.858, 1.284, 26.55], [1.962, 2.746, 26.585], [1.853, 4.323, 24.569], [7.966, 11.223, 28.462], [7.989, 1.278, 30.382], [1.939, 2.794, 30.351], [1.943, 4.418, 28.532], [7.955, 5.713, 24.65], [7.981, 7.108, 26.564], [1.948, 8.497, 26.572], [1.843, 9.835, 24.663], [7.963, 5.683, 28.442], [7.905, 7.037, 30.369], [1.941, 8.456, 30.328], [1.994, 9.979, 28.399], [4.007, 11.167, 24.606], [4.148, 1.436, 26.635], [6.065, 2.812, 26.571], [6.138, 4.189, 24.676], [4.027, 11.248, 28.444], [3.982, 1.439, 30.254], [6.036, 2.765, 30.352], [6.075, 4.268, 28.408], [4.037, 5.647, 24.636], [3.99, 7.293, 26.598], [6.028, 8.483, 26.573], [6.131, 9.766, 24.614], [4.05, 5.682, 28.43], [4.061, 7.23, 30.302], [6.032, 8.469, 30.345], [6.004, 9.895, 28.466]]}, "superlattice_after_relaxing": {"cell_A": [[7.99, 0.0, 0.0], [0.0, 11.3, 0.0], [0.0, 0.0, 31.338]], "symbols": ["Ge", "Ge", "Ge", "Ge", "Ge", "Ge", "Ge", "Ge", "Ge", "Ge", "Ge", "Ge", "Ge", "Ge", "Ge", "Ge", "Ge", "Ge", "Ge", "Ge", "Ge", "Ge", "Ge", "Ge", "Ge", "Ge", "Ge", "Ge", "Ge", "Ge", "Ge", "Ge", "Ge", "Ge", "Ge", "Ge", "Ge", "Ge", "Ge", "Ge", "Ge", "Ge", "Ge", "Ge", "Ge", "Ge", "Ge", "Ge", "Ge", "Ge", "Ge", "Ge", "Ge", "Ge", "Ge", "Ge", "Ge", "Ge", "Ge", "Ge", "Ge", "Ge", "Ge", "Ge", "Zn", "S", "Hg", "S", "Zn", "S", "Mg", "S", "Zn", "S", "Zn", "S", "Zn", "S", "Mg", "S", "Hg", "S", "Zn", "S", "Zn", "S", "Mg", "S", "Hg", "S", "Zn", "S", "Mg", "S", "Zn", "S", "Zn", "S", "Hg", "S", "Zn", "S", "Mg", "S", "Zn", "S", "Zn", "S", "Zn", "S", "Mg", "S", "Hg", "S", "Zn", "S", "Zn", "S", "Mg", "S", "Hg", "S", "Zn", "S", "Mg", "S", "Zn", "S"], "positions_A": [[8.0, 0.052, 1.102], [7.987, 1.661, 2.97], [1.997, 3.076, 3.0], [2.003, 4.333, 0.91], [7.986, 0.221, 4.966], [7.981, 1.629, 6.973], [1.986, 3.042, 7.012], [1.992, 4.445, 5.017], [7.979, 0.217, 8.972], [7.981, 1.647, 10.954], [1.995, 3.045, 10.994], [1.988, 4.464, 9.0], [7.986, 0.261, 12.953], [7.989, 1.429, 15.087], [1.902, 2.962, 14.929], [1.966, 4.472, 12.988], [7.979, 5.723, 1.08], [7.991, 7.293, 2.978], [1.993, 8.712, 3.027], [1.996, 9.948, 0.931], [7.987, 5.857, 4.97], [7.981, 7.279, 6.968], [1.986, 8.694, 7.016], [1.989, 10.106, 5.023], [7.977, 5.874, 8.972], [7.978, 7.3, 10.958], [1.995, 8.695, 11.02], [1.988, 10.106, 9.015], [7.982, 5.9, 12.945], [7.971, 7.08, 15.068], [1.906, 8.587, 14.954], [1.968, 10.126, 13.023], [3.991, 0.047, 1.101], [3.996, 1.655, 2.969], [5.99, 3.072, 3.009], [5.986, 4.313, 0.915], [3.986, 0.22, 4.964], [3.986, 1.636, 6.962], [5.986, 3.043, 7.017], [5.987, 4.451, 5.021], [3.985, 0.215, 8.947], [3.984, 1.62, 10.938], [5.975, 3.043, 11.019], [5.98, 4.459, 9.015], [3.982, 0.229, 12.939], [3.979, 1.684, 14.886], [6.069, 2.942, 14.967], [6.007, 4.472, 13.024], [4.005, 5.733, 1.113], [3.988, 7.298, 2.998], [5.992, 8.696, 3.033], [6.0, 9.952, 0.95], [3.987, 5.859, 4.979], [3.987, 7.288, 6.963], [5.987, 8.695, 7.007], [5.988, 10.112, 5.016], [3.986, 5.872, 8.948], [3.986, 7.271, 10.941], [5.974, 8.699, 11.016], [5.98, 10.105, 9.008], [3.986, 5.862, 12.926], [3.99, 7.325, 14.857], [6.063, 8.594, 14.929], [6.005, 10.142, 13.012], [7.965, 11.15, 16.94], [7.877, 1.082, 18.941], [2.007, 2.494, 18.902], [1.892, 4.151, 16.915], [7.972, 11.008, 20.823], [7.994, 1.075, 22.73], [1.947, 2.574, 22.654], [1.946, 4.2, 20.843], [7.964, 5.577, 16.971], [7.99, 6.909, 18.94], [1.973, 8.264, 18.901], [1.883, 9.697, 17.007], [7.971, 5.476, 20.798], [7.922, 6.831, 22.72], [1.959, 8.244, 22.642], [1.997, 9.768, 20.722], [4.001, 11.31, 16.712], [4.174, 1.211, 19.05], [6.065, 2.569, 18.917], [6.11, 4.032, 17.042], [4.034, 11.02, 20.818], [3.989, 1.226, 22.627], [6.042, 2.553, 22.65], [6.08, 4.071, 20.725], [4.066, 5.714, 16.73], [3.996, 7.082, 18.984], [6.019, 8.258, 18.917], [6.091, 9.671, 16.997], [4.044, 5.465, 20.771], [4.066, 7.006, 22.654], [6.039, 8.245, 22.667], [6.017, 9.681, 20.809], [7.961, 11.013, 24.633], [7.86, 1.063, 26.556], [1.958, 2.534, 26.544], [1.862, 4.106, 24.548], [7.962, 10.971, 28.441], [7.992, 1.149, 30.312], [1.988, 2.611, 30.309], [1.95, 4.217, 28.492], [7.959, 5.486, 24.653], [7.986, 6.887, 26.565], [1.951, 8.269, 26.529], [1.857, 9.624, 24.647], [7.964, 5.471, 28.446], [7.907, 6.919, 30.345], [1.989, 8.281, 30.296], [1.998, 9.753, 28.348], [4.018, 10.974, 24.657], [4.147, 1.228, 26.71], [6.068, 2.59, 26.531], [6.14, 3.968, 24.652], [4.034, 10.982, 28.47], [3.999, 1.163, 30.333], [6.009, 2.609, 30.286], [6.073, 4.073, 28.339], [4.044, 5.436, 24.666], [3.992, 7.068, 26.649], [6.031, 8.254, 26.549], [6.13, 9.551, 24.613], [4.053, 5.464, 28.473], [4.082, 6.969, 30.427], [6.012, 8.403, 30.444], [6.002, 9.658, 28.431]]}, "run_times": ["r²SCAN+rVV10 relaxation of a strained layer in VASP, 2 runs (4 to 32 atoms): 65 to 4,016 s each on 16 vCPUs (AMD EPYC, Intel Xeon).", "r²SCAN and HSE06 levels of a strained layer in VASP, 2 runs (4 to 32 atoms): 246 to 1,405 s each on 16 vCPUs (AMD EPYC, Intel Xeon).", "r²SCAN levels of a strained layer, without and with spin–orbit coupling, in VASP, 2 runs (4 to 32 atoms): 62 to 565 s each on 16 vCPUs (AMD EPYC, Intel Xeon).", "r²SCAN relaxation of the superlattice in VASP (128 atoms): 4,416 s on 60 vCPUs (AMD EPYC)."]}